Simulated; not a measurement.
{"what": "Modifying a surface, as before an etch: OH replaced by Cl, on hydroxylated MgO(111), with 13.1 bridging OH per nm²", "coverage": "6 exchanges in the cell, which is 6.6 per nm², or 1/2 for each (1×1) cell of the unreconstructed face", "series": "The coverage changes, through 1, 3, 6, 9 and 12 in the cell.", "method": "Plane-wave PAW DFT in our DFT code, with a smooth cutoff centred on 570 eV, a Γ-centred 2×2 mesh, a dipole correction, and Gaussian smearing of 0.02 eV, extrapolated to zero. Slabs and gases were relaxed in r²SCAN+rVV10. RPBE, rev-vdW-DF2 and HSE06 are single points on the r²SCAN+rVV10 structures and lattice, and of those only rev-vdW-DF2 has dispersion. The cell keeps the untreated lattice, so a modified layer can be strained. Energies have no zero-point, thermal or spin–orbit terms, and none is a barrier. Each slab's energy had a search for lower electronic states, spin-polarised ones included (a lighter one in HSE06). Each gas is the lowest of a few shapes, in each functional's own lowest spin, which needn't be the measured ground state.", "starting_surface": "Mg₃₆H₂₄O₄₈, over 91.5 Å². The slab was cut from the bulk crystal, with 3 layers of Mg, of which the lowest is held. Both its outer planes are of OH.", "search": "Basin hopping with short anneals, on the learned potentials PET-MAD-XS and PET-MAD-S (1.6), which have no spin, tried 15,250 structures, with the added atoms on the surface, in its bonds and beneath it. The lowest structures at a lower coverage (repeated at other sites), at a neighbouring coverage (after a further search) and with other added elements were also tried here, first on a learned potential. The surface's own atoms could move, but none was added or lost beyond the exchange, which fixes only the net composition. A structure didn't count if a molecule had come off (but for a hydride that hydrogen bonds hold), if two like added atoms had bonded, if one lay among the held atoms, or if it stood over 6 Å above the starting top. DFT calculated 16 of them and relaxed 9, with PET-MAD-S choosing the optimiser's steps. The lowest in this cell needn't be the real surface's form, nor one that it can reach.", "known_errors": "This surface's values haven't been checked against measurements. On elemental metals, r²SCAN+rVV10 overbound 14 measured adatoms by a mean 12% of their bonds (0.41 eV), and RPBE erred by 5%. Against nine measured enthalpies of reactions among main-group gases, the bare electronic energies were off by a mean 2% (0.16 eV) in r²SCAN+rVV10, 8% in RPBE, 5% in rev-vdW-DF2 and 2% in HSE06. Against four of tungsten's fluorides, which also lack spin–orbit coupling, r²SCAN+rVV10 overbound by a mean 7% (0.9 eV). Removal energies haven't been checked against measurements, and aren't etch rates. They can jump by several eV between coverages, with how well the hole heals. Of about 1,600 whose remaining atoms another calculation also reached, a fifth were over 10% lower with the rest in its lowest known form. RPBE's removal energies can be far below the others'. In one test each on Si, TiN and HfO₂, relaxing the slabs in RPBE at its own volume raised them by 1, 5 and 19% (up to 0.65 eV), which closed under a fifth of that difference. A second search, twice as hard and from another seed, ended over 0.05 eV a cell above or below the first in 3 of 78 plain overlayers, and in 33 of 76 rebuilt layers. Those 33 differed by a median 3% of the mean reaction energy (0.04 eV), and four by over 10%. On the same structures and one k-point, VASP differed from our DFT code by a mean 0.7% in both 173 reaction energies (0.01 eV) and 100 removal energies (0.03 eV).", "lowest_structure_in_r²SCAN+rVV10": "The added atoms lie on the surface, and break none of its back bonds.", "reaction_energies_eV (negative is downhill)": [{"reaction": "OH(surface) + HCl(g) → Cl(surface) + H₂O(g)", "mean_from_the_starting_surface": {"r²SCAN+rVV10": 0.17, "RPBE": 0.28, "rev-vdW-DF2": 0.19, "HSE06": 0.17}, "methods_on_its_sign": "they agree", "mean_from_3_to_6_in_the_cell": {"r²SCAN+rVV10": 0.56, "RPBE": 0.67, "rev-vdW-DF2": 0.56, "HSE06": 0.56}}, {"reaction": "OH(surface) + 1/2 Cl₂(g) → Cl(surface) + 1/2 O₂(g) + 1/2 H₂(g)", "mean_from_the_starting_surface": {"r²SCAN+rVV10": 1.7, "RPBE": 1.74, "rev-vdW-DF2": 1.75, "HSE06": 1.81}, "methods_on_its_sign": "they agree"}], "taking_off_an_atom": {"about": "The energy to take one atom of the surface into the gas, alone or with ligands from within 5 Å. PET-MAD-S ranked up to 12 unlike atoms that have enough within that reach, mostly with only their own and the nearest others, and DFT relaxed what the easiest of those left behind. That had no further search, so each value is an upper bound on its reaction's energy in this cell. A lone atom was taken from a modified site. Bonds and moves are net changes, since a like atom can drop into the hole. Only these products were tried.", "from_this_surface": [{"leaves_as": "MgCl₂(g)", "its_unpaired_electrons_in_r²SCAN+rVV10": 0, "energy_eV": {"r²SCAN+rVV10": 3.66, "RPBE": 1.06, "rev-vdW-DF2": 2.98, "HSE06": 2.65}, "methods_on_the_sign": "they agree", "bonds_cut": {"Mg–O": 4, "Mg–Cl": 4}, "its_ligands": "It had 2 of its 2 ligands already.", "atoms_tried": 2, "largest_move_of_the_rest_Å": 0.32}]}, "the_modified_layer": {"about": "All in r²SCAN+rVV10, as means over each group. For the surface's own atoms, two numbers are the values before and after the modification. Bonds are judged by distance. A back bond joins two of the starting surface's atoms, other than H and terminal groups, and counts as broken once it's 25% longer or another atom has gone into it. ICOHP (more negative for a stronger covalent bond, and not a bond energy) and the bond order ICOBI come from our DFT code's own, still provisional projection, and compare only between bonds of the same elements. Bader's charges are left out where their basins are in doubt. Löwdin's depend on the projection, and show only trends. An H on an anion can lie near enough to Mg to count as bonded to it, here and in the removals, which is only a contact.", "added_atoms": [{"atoms": "6 Cl, bonded to 3 Mg", "height_over_those_Å": 1.71, "Bader_charge_e": -0.87, "Löwdin_charge_e": -0.65, "Cl–Mg": {"length_Å": 2.434, "ICOHP_eV": -1.28, "ICOBI": 0.15}}], "lowest_and_highest_added_atom_over_the_starting_top_Å": [-0.3, -0.3], "mean_distance_to_the_nearest_like_added_atom_Å": {"Cl": 3.06}, "the_surface's_atoms": [{"atoms": "6 Mg, bonded to 1 Cl of the added atoms", "rise_Å": -0.02, "Bader_charge_e": [1.75, 1.74], "change_of_Löwdin_charge_e": -0.02, "back_bonds_an_atom": {"before": 6.0, "kept": 5.0, "lost_in_the_exchange": 1.0}, "kept_back_bonds": {"to": "O", "length_Å": [2.067, 2.044], "ICOHP_eV": [-1.42, -1.42], "ICOBI": [0.136, 0.136]}}, {"atoms": "6 Mg, bonded to 2 Cl of the added atoms", "rise_Å": 0.02, "Bader_charge_e": [1.75, 1.73], "change_of_Löwdin_charge_e": -0.04, "back_bonds_an_atom": {"before": 6.0, "kept": 4.0, "lost_in_the_exchange": 2.0}, "kept_back_bonds": {"to": "O", "length_Å": [2.081, 2.061], "ICOHP_eV": [-1.39, -1.39], "ICOBI": [0.135, 0.141]}}], "broken_back_bonds_in_the_cell": 0}, "levels_eV": {"about": "The edges are the highest filled and lowest empty levels on the mesh, from the vacuum over the top face. The whole slab's are often states of its untreated back, so the upper half's take only levels with a third or more of their weight above about the starting slab's middle, and can jump by 1 eV or more as a level crosses that share. They are a thin slab's, which may be surface states, and aren't the bulk's ionisation energy or electron affinity.", "edges": {"r²SCAN+rVV10": {"before": {"whole_slab": [-3.83, -0.58], "upper_half": [-3.83, -0.58]}, "after": {"whole_slab": [-6.7, -4.25], "upper_half": [-6.7, "none near the gap"]}}, "HSE06": {"before": {"whole_slab": [-4.51, -0.66], "upper_half": [-4.51, -0.66]}, "after": {"whole_slab": [-7.29, -4.39], "upper_half": [-7.29, "none near the gap"]}}}, "rise_of_the_vacuum_level_over_the_held_atoms'_potential": {"r²SCAN+rVV10": 3.7, "RPBE": 3.53, "rev-vdW-DF2": 3.56, "HSE06": 3.76}}, "other_structures": {"others_that_r²SCAN+rVV10_relaxed_to_within_0.01_to_0.2_eV_a_cell": 2, "some_with_other_sites_or_bonds (which needn't be the next lowest)": [{"r²SCAN+rVV10_energy_above_this_one_eV_a_cell": 0.86, "added_atoms": "3 Cl bonded to 3 Mg; 2 Cl bonded to 3 Mg, with at least one of those over 0.6 Å above it; 1 Cl bonded to 1 Mg. Broken bonds of the surface's own: 3."}]}, "structure": {"about": "Relaxed in r²SCAN+rVV10, in Cartesian Å, and without its 60 deepest atoms.", "cell": [[10.276, 0.0, 0.0], [-5.138, 8.899, 0.0], [0.0, 0.0, 28.0]], "added": ["Cl 0.94 1.53 10.59", "Cl 0.77 7.36 10.59", "Cl -4.19 7.37 10.59", "Cl -1.72 3.06 10.59", "Cl 3.42 5.83 10.59", "Cl 5.91 1.53 10.59"], "others": ["H 3.42 8.90 10.86", "H 5.99 4.45 10.78", "H 0.86 4.45 10.78", "H -1.72 8.90 10.78", "H 3.42 2.96 10.78", "H -1.71 5.93 10.78", "O 3.42 8.90 9.90", "O 5.99 4.45 9.83", "O 0.85 4.44 9.83", "O -1.71 8.90 9.83", "O -1.71 5.93 9.82", "O 3.42 2.96 9.82", "Mg 4.28 7.42 8.93", "Mg 9.42 1.48 8.93", "Mg 1.72 8.90 8.93", "Mg 1.70 5.90 8.87", "Mg 6.83 2.99 8.87", "Mg -3.39 8.90 8.87", "Mg 4.30 4.41 8.86", "Mg 6.87 5.89 8.86", "Mg 4.24 1.48 8.86", "Mg -0.84 4.48 8.86", "Mg -0.90 7.41 8.86", "Mg 1.73 3.00 8.86", "O -5.12 8.90 7.71", "O 2.56 7.40 7.71", "O 7.70 1.49 7.71", "O 0.03 8.90 7.68", "O 5.12 5.95 7.68", "O -0.01 2.94 7.68", "O 7.72 4.43 7.62", "O 0.01 5.95 7.62", "O 2.58 4.47 7.62", "O 5.15 2.94 7.62", "O -2.59 7.41 7.62", "O 2.54 1.48 7.62"]}, "run_times": ["r²SCAN+rVV10 relaxation of the starting surface in our DFT code, with other functionals' single points (108 atoms): 1,101 s on 16 vCPUs (Intel Xeon).", "r²SCAN+rVV10 relaxations of a gas in our DFT code, with other functionals' single points, 6 runs (2 to 3 atoms): 29 to 998 s each on 8 vCPUs (AMD EPYC, Intel Xeon).", "relaxations with the treatment undone, on the learned potential PET-MAD-S (1.6): 88 s on 16 vCPUs (Intel Xeon 6975P-C).", "HSE06 single points in our DFT code, from r²SCAN+rVV10's states (108 atoms): 706 s on 32 vCPUs (AMD EPYC 9755).", "basin hopping on the learned potentials PET-MAD-XS and PET-MAD-S (1.6), 3 runs (102 atoms): 1,365 to 1,792 s each on 16 vCPUs (AMD EPYC, Intel Xeon).", "r²SCAN+rVV10 relaxations of a coverage's candidates in our DFT code, with other functionals' single points (102 atoms): 1,213 s on 16 vCPUs (AMD EPYC).", "relaxations with a learned potential, and not DFT, 3 runs (102 atoms): 1 s each on one shared H100.", "r²SCAN+rVV10 relaxations of the surfaces that products leave behind, in our DFT code, with other functionals' single points (99 atoms): 414 s on 16 vCPUs (Intel Xeon).", "HSE06 single points in our DFT code, from r²SCAN+rVV10's states (102 atoms): 42 s on one H100."]}